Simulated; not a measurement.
{"formula": "NbAs", "space_group": "I4_1md", "property": "Bader charges", "method": {"name": "r²SCAN, with Bader's analysis of the density", "program": "our DFT code", "known_error": "In our tests on over 100 crystals, our DFT code's and VASP's mean charges of an element differed by 0.01 e in the median, and by about 0.3 e at most, in perchlorates, where our DFT code's match a calculation with all the electrons."}, "notes": ["A Bader charge is not an oxidation state: in a salt it's usually smaller, and in an alloy it also counts how the atoms share the space.", "Our own script averages the atoms' charges, and gives any maximum of the density on a bond between two like atoms of a non-metal or metalloid to those atoms.", "Electrons between the atoms, as in an electride, count as an atom's unless the density has a maximum there."], "caution": "The crystal's structure or ground state is in some doubt; see the notes after the results.", "structure": {"cell": {"a": 3.458, "c": 11.763}, "sites": [["Nb", "4a", 0, 0, 0], ["As", "4a", 0, 0, 0.4178]], "relaxed_in": "r²SCAN", "starting_structure": "a measured one from the Crystallography Open Database"}, "values": {"mean_charges_e": {"Nb": 1.12, "As": -1.12}, "mean_basin_volumes_Å3": {"Nb": 15.1, "As": 20.1}}, "ground_state": {"method": "r²SCAN", "program": "our DFT code", "energy_above_hull_meV_per_atom": 0, "magnetic_order": "none"}, "notes_on_the_results": {"notes": ["The remaining notes are on the crystal's structure and ground state.", "Only estimates put some other structures of this formula higher, so one may still be lower. They rest partly on a stored DFT result in ABINIT's r²SCAN, shifted by a fit to the scale of our DFT code's r²SCAN, and partly on a structure that a learned potential relaxed, and DFT didn't.", "The ground state's bands, in r²SCAN, touch or overlap only slightly, and that functional can close a real gap."]}, "run_times": {"this_property": ["Our DFT code, r²SCAN single point with Bader charges (4 atoms, 3,087 k-points): 17 s on 4 vCPUs (AMD EPYC)."]}}